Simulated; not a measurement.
{"film": "amorphous HfO₂", "guest": "Cd", "method": "Plane-wave PAW DFT in our DFT code, at Γ, in fixed periodic cells with one added atom of the guest. Many starts were proposed by a learned potential, and r²SCAN found every structure here, with a cutoff of 330 eV, coarse grids and a held total spin. Energies are single points at those structures, with a free spin and the program's search for lower electronic states, in r²SCAN, r²SCAN+rVV10 and PBEsol at 570 eV, and in HSE06 and DD-PBE0 at 510 eV. (The cutoffs are smooth, and the program's warnings quote their upper ends, 10% higher.) Another method may prefer another site, spin or path than r²SCAN's. DD-PBE0 is PBE0 with 1/ε∞ of exact exchange, here 0.23. A full shell with a wide gap was tested for a magnetic state only in r²SCAN. There is no spin–orbit coupling, and no thermal or zero-point term. A cell's highest filled and lowest empty Kohn–Sham levels are given where they lie at the guest, shifted for its images, which can put them outside the gap.", "cells": "The film is modelled by 6 periodic cells, with no surface, which were chosen from 12 for a low energy and a wide gap. First the learned potential PET-MAD-S 1.6 quenched them from the melt at a median rate of about 70 K/ps, with springs to keep hot anions from pairing. r²SCAN, in an earlier build of our DFT code, then aged each by keeping whichever of over 100 local disturbances lowered it, and r²SCAN+rVV10 relaxed it to zero stress. This record uses 4 of them.", "check_against_measurements": "We found no measured energy of solution or charge level to check these against. Ten ions' bonds in silica, two silicate glasses and As₂Se₃ were a mean of 3.7% from those in X-ray absorption, and mostly too long, which missed our mark of 3%. The measured ions have compensating charges nearby, which these lack, and six are in a glass of another composition.", "known_errors": "Cells scatter by a median 0.14 eV, and in 10 trials another seed's first search moved the stablest energy by a mean of 0.15 eV (each about 6% of a typical one), and at worst by 0.65 eV. In cells four times as large, 9 energies at charge +1 moved by a mean of 0.02 eV (about 1%), 16 at +2 by 0.10 eV (2%), and 10 at higher charges by 0.25 eV (5%), and at worst by 0.53 eV. About a tenth of charged sites have a potential that is centred away from the guest, and can be further off. VASP's r²SCAN, at the same structures, differed from 21 energies of solution by a mean of 0.04 eV (1.5%). A search twice as hard found a site over 0.1 eV lower for 16 of 81 charges, and ended that much higher for 3. Real films have rarer and deeper sites, and other defects, than a few small cells do, and their density may differ.", "film_alone": {"atoms_in_a_cell": {"Hf": 36, "O": 72}, "density_g_per_cm3": 9.71, "r²SCAN_permittivity_at_Γ_as_a_median_of_three_cells": {"static": 19.0, "optical": 4.43}, "gap_at_Γ_eV": {"r²SCAN": 4.46, "r²SCAN+rVV10": 4.43, "PBEsol": 3.91, "HSE06": 5.57, "DD-PBE0": 6.14}}, "definitions": "An energy of solution is that of moving one atom from its own crystal (hcp Cd, relaxed in each semilocal method on a dense mesh), or from the vacuum, to the lowest site found in a cell. Any electrons go to or from the middle of that method's gap. A real contact sets another Fermi level, and each eV higher adds the charge × 1 eV, so a negative energy needn't mean that the metal dissolves. A charge is the whole cell's, and needn't be the guest's oxidation state. Its images are corrected by Kumagai and Oba's scheme. Charges from 0 to +2 were tried. A learned potential relaxed over 100 starts in a cell, in its voids and its bonds, and at each charge r²SCAN relaxed the lowest few and some others. In cell 1 r²SCAN also started from low sites found there for Ru, Nb and Mo. In cell 3 r²SCAN also started from low sites found there for Bi, Ag and Pd. In cell 4 r²SCAN also started from low sites found there for In, Pb and Sn. The guest replaces no atom, so a slow reaction with the film could end lower. A charge has values only if r²SCAN leaves no loose electron, hole or spin in the film in at least half of the cells, though the film's own bonds may take up or give a pair of electrons. A level under 0 or over the gap lies in a band. Two of the film's atoms count as bonded up to 0.33 Å over their covalent radii's sum, unless both are Si, Ge, B or P and they share two or more N, O or C neighbours. A bond is listed as broken or made only if their distance also changes by over 0.5 Å, and a metal's contacts with metals, Si or Ge aren't listed.", "stablest_charge_at_mid-gap": {"r²SCAN": "+2", "r²SCAN+rVV10": "+2", "PBEsol": "+2", "HSE06": "+2", "DD-PBE0": "+2"}, "its_mean_energy_of_solution_eV": {"from_its_crystal": {"r²SCAN": 0.53, "r²SCAN+rVV10": 0.27, "PBEsol": 0.62}, "from_the_free_atom": {"r²SCAN": -0.54, "r²SCAN+rVV10": -1.06, "PBEsol": -0.58, "HSE06": -0.42, "DD-PBE0": -0.39}}, "mean_charge_levels_over_the_valence_edge_eV": {"r²SCAN": {"+2/0": 2.93}, "r²SCAN+rVV10": {"+2/0": 2.91}, "PBEsol": {"+2/0": 2.53}, "HSE06": {"+2/0": 3.7}, "DD-PBE0": {"+2/0": 3.97}}, "methods_agree_on": {"the_stablest_charge": true, "the_sign_from_its_crystal": true, "the_sign_from_the_free_atom": true}, "by_charge": {"0": {"mean_from_its_crystal_eV": {"r²SCAN": 1.94, "r²SCAN+rVV10": 1.66, "PBEsol": 1.78}, "mean_from_the_free_atom_eV": {"r²SCAN": 0.87, "r²SCAN+rVV10": 0.33, "PBEsol": 0.58, "HSE06": 1.41, "DD-PBE0": 1.4}, "r²SCAN_lowest_sites": {"cell 1": {"from_its_crystal_eV": 2.71, "film's_bonds_changed": {"broken": {"Hf–O": 11}, "made": {"Hf–O": 8}}, "neighbours_Å": "O 2.23, O 2.43, O 2.59, Hf 2.79, Hf 3.37", "guest's_Bader_charge_e": 0.26, "cell's_moment_μB": 0, "highest_filled_level": {"over_the_film's_valence_edge_eV": 2.34, "share_on_the_guest": 0.4}, "atoms_within_3.6_Å_of_the_guest_xyz": "O 1.73 -1.14 0.84; O -0.99 -1.92 1.11; O 1.24 -0.77 -2.14; Hf -1.45 2.01 -1.27; O 1.43 1.86 1.55; O 0.59 2.22 -1.85; O -1.20 -2.18 -1.76; O -0.70 2.94 0.47; Hf 0.69 -1.78 2.40; O -1.78 0.06 -2.67; O -2.98 1.12 -0.42; O 3.32 0.43 -0.32; Hf -2.96 -1.11 -1.15; Hf 2.92 -1.47 -1.02; O -1.68 1.35 2.71; Hf 1.33 3.21 -0.19; Hf -0.65 -3.43 -0.22"}, "cell 2": {"from_its_crystal_eV": 2.59, "film's_bonds_changed": {"broken": {"Hf–O": 19}, "made": {"Hf–O": 26}}, "neighbours_Å": "O 2.10, O 2.13, O 2.36, O 2.38, O 2.42, O 2.63", "guest's_Bader_charge_e": 1.3, "cell's_moment_μB": 0, "atoms_within_3.6_Å_of_the_guest_xyz": "O -1.45 -1.35 -0.71; O -0.74 1.48 1.35; O 1.35 -1.39 -1.35; O 1.48 1.26 -1.38; O 1.97 0.18 1.39; O -0.59 -1.39 2.15; Hf 2.93 -0.80 -0.15; O -1.77 1.27 -2.16; O 1.86 -2.48 0.83; Hf 0.32 0.11 3.21; Hf -0.12 2.45 -2.39; Hf 1.67 -0.14 -3.01; Hf -0.64 -2.71 -2.07; O 0.33 3.47 -0.70; Hf -3.23 -0.72 -1.37"}, "cell 3": {"from_its_crystal_eV": 1.38, "film's_bonds_changed": "none", "neighbours_Å": "O 2.37, O 2.46, Hf 3.01, Hf 3.10", "guest's_Bader_charge_e": 0.31, "cell's_moment_μB": 0, "highest_filled_level": {"over_the_film's_valence_edge_eV": 2.21, "share_on_the_guest": 0.39}, "atoms_within_3.6_Å_of_the_guest_xyz": "O -1.56 -1.28 1.25; O 0.98 -2.21 0.50; O -1.14 1.26 2.14; O 0.72 0.70 -2.64; O -1.99 -0.84 -1.96; O 1.44 0.80 2.43; Hf 1.07 2.31 -1.61; Hf -2.31 1.20 -1.69; O 0.83 2.98 0.42; O 2.77 1.61 -0.60; Hf 0.20 -2.23 2.50; Hf -2.87 -1.78 -0.22; O -3.45 0.24 -0.29; O -0.92 2.69 -2.07; Hf 2.51 2.09 1.35"}, "cell 4": {"from_its_crystal_eV": 1.07, "film's_bonds_changed": {"broken": {"Hf–O": 16}, "made": {"Hf–O": 18}}, "neighbours_Å": "O 2.29, O 2.40, O 2.62, Hf 3.11, Hf 3.28", "guest's_Bader_charge_e": 0.29, "cell's_moment_μB": 0, "highest_filled_level": {"over_the_film's_valence_edge_eV": 2.08, "share_on_the_guest": 0.4}, "atoms_within_3.6_Å_of_the_guest_xyz": "O -0.94 1.70 -1.21; O 1.95 -0.21 -1.39; O -0.93 -2.06 -1.32; O 1.54 2.28 -0.08; O 2.08 -1.14 1.85; Hf 1.12 -2.75 0.93; O -0.85 -2.77 1.43; Hf 1.05 0.11 3.11; Hf -0.24 3.36 -0.29; O -1.37 0.25 3.15; O 1.15 2.06 2.65; Hf -2.31 -2.74 -0.03"}}}, "+1": {"mean_from_its_crystal_eV": {"r²SCAN": 1.37, "r²SCAN+rVV10": 1.1, "PBEsol": 1.37}, "mean_from_the_free_atom_eV": {"r²SCAN": 0.3, "r²SCAN+rVV10": -0.23, "PBEsol": 0.18, "HSE06": 0.64, "DD-PBE0": 0.66}, "r²SCAN_lowest_sites": {"cell 1": {"from_its_crystal_eV": 2.12, "charge_correction_in_that_eV": 0.07, "film's_bonds_changed": {"broken": {"Hf–O": 10}, "made": {"Hf–O": 8}}, "neighbours_Å": "O 2.16, O 2.44, O 2.45, O 2.65, Hf 2.87", "guest's_Bader_charge_e": 0.77, "cell's_moment_μB": 1.0, "guest's_Hirshfeld_moment_μB": 0.4, "highest_filled_level": {"over_the_film's_valence_edge_eV": 2.26, "share_on_the_guest": 0.39}, "lowest_empty_level": {"over_the_film's_valence_edge_eV": 3.28, "share_on_the_guest": 0.39}, "atoms_within_3.6_Å_of_the_guest_xyz": "O 1.56 -1.18 0.90; O 1.02 -0.79 -2.08; O -1.21 -1.86 1.05; O 1.22 1.78 1.54; O 0.39 2.14 -1.80; O -2.74 0.79 -0.16; Hf -1.63 2.00 -1.27; Hf 0.45 -1.80 2.43; O -0.86 2.91 0.47; O -1.41 -2.19 -1.72; O 3.13 0.36 -0.29; O -1.94 0.05 -2.60; Hf 2.74 -1.53 -1.02; Hf 1.16 3.20 -0.18; O -1.87 1.29 2.68; Hf 1.68 1.01 -2.96; Hf -0.84 -3.45 -0.20"}, "cell 2": {"from_its_crystal_eV": 1.96, "charge_correction_in_that_eV": 0.1, "film's_bonds_changed": {"broken": {"Hf–O": 20}, "made": {"Hf–O": 27}}, "neighbours_Å": "O 2.12, O 2.13, O 2.24, O 2.36, O 2.54", "guest's_Bader_charge_e": 1.3, "cell's_moment_μB": 1.0, "guest's_Hirshfeld_moment_μB": 0.01, "atoms_within_3.6_Å_of_the_guest_xyz": "O -1.26 -1.68 -0.24; O -0.49 1.15 1.73; O 1.61 1.03 -1.16; O 1.49 -1.63 -0.83; O -1.26 1.03 -1.95; O 2.16 -0.08 1.83; O -0.47 -1.67 2.70; Hf 1.89 -0.56 -2.56; Hf 3.07 -1.16 0.36; O 0.58 3.25 -0.33; Hf 0.17 2.55 -2.18; Hf -3.11 -1.23 -0.85; Hf 0.63 -0.17 3.39; O -3.40 0.14 0.86; Hf -0.48 -3.13 -1.54; O 0.31 -1.78 -3.04"}, "cell 3": {"from_its_crystal_eV": 0.98, "charge_correction_in_that_eV": 0.09, "film's_bonds_changed": "none", "neighbours_Å": "O 2.26, O 2.40, O 2.46, O 2.52", "guest's_Bader_charge_e": 0.81, "cell's_moment_μB": 1.0, "guest's_Hirshfeld_moment_μB": 0.39, "highest_filled_level": {"over_the_film's_valence_edge_eV": 2.3, "share_on_the_guest": 0.39}, "lowest_empty_level": {"over_the_film's_valence_edge_eV": 3.24, "share_on_the_guest": 0.37}, "atoms_within_3.6_Å_of_the_guest_xyz": "O 0.85 -2.00 0.64; O -1.65 -1.03 1.40; O 0.70 0.85 -2.21; O -1.85 -0.57 -1.61; O -1.26 1.44 2.34; O 1.29 0.95 2.63; Hf 1.02 2.62 -1.45; O 0.63 3.08 0.58; O 2.64 1.82 -0.36; Hf -2.52 1.43 -1.52; Hf 0.08 -2.02 2.68; Hf -2.99 -1.61 0.00; O -1.02 2.84 -1.87; O -1.74 -2.96 -0.92"}, "cell 4": {"from_its_crystal_eV": 0.4, "charge_correction_in_that_eV": 0.03, "film's_bonds_changed": {"broken": {"Hf–O": 15}, "made": {"Hf–O": 17}}, "neighbours_Å": "O 2.21, O 2.22, O 2.40, Hf 3.22", "guest's_Bader_charge_e": 0.82, "cell's_moment_μB": 1.0, "guest's_Hirshfeld_moment_μB": 0.43, "highest_filled_level": {"over_the_film's_valence_edge_eV": 2.44, "share_on_the_guest": 0.41}, "lowest_empty_level": {"over_the_film's_valence_edge_eV": 3.44, "share_on_the_guest": 0.37}, "atoms_within_3.6_Å_of_the_guest_xyz": "O -1.05 1.76 -0.83; O 1.93 -0.17 -1.08; O -0.97 -1.97 -0.95; O 1.47 2.31 0.25; O 1.86 -1.07 2.19; O -0.86 -2.43 1.75; Hf 1.07 -2.77 1.26; O -1.26 0.28 3.04; Hf -0.29 3.43 0.04; Hf 2.92 1.67 -1.11; Hf -2.36 -2.67 0.34"}}}, "+2": {"mean_from_its_crystal_eV": {"r²SCAN": 0.53, "r²SCAN+rVV10": 0.27, "PBEsol": 0.62}, "mean_from_the_free_atom_eV": {"r²SCAN": -0.54, "r²SCAN+rVV10": -1.06, "PBEsol": -0.58, "HSE06": -0.42, "DD-PBE0": -0.39}, "r²SCAN_lowest_sites": {"cell 1": {"from_its_crystal_eV": 1.3, "charge_correction_in_that_eV": 0.29, "film's_bonds_changed": {"broken": {"Hf–O": 10}, "made": {"Hf–O": 9}}, "neighbours_Å": "O 2.12, O 2.27, O 2.39, O 2.43, O 2.53, O 2.59", "guest's_Bader_charge_e": 1.29, "cell's_moment_μB": 0, "lowest_empty_level": {"over_the_film's_valence_edge_eV": 3.83, "share_on_the_guest": 0.29}, "atoms_within_3.6_Å_of_the_guest_xyz": "O 1.55 -1.15 0.88; O -2.19 0.61 -0.03; O 1.06 -0.78 -2.00; O -1.16 -1.84 1.08; O 0.40 1.92 -1.61; O 1.20 1.72 1.51; Hf -1.63 2.05 -1.29; O -1.34 -2.16 -1.67; Hf 0.49 -1.80 2.45; O -0.83 2.97 0.42; O -1.86 0.08 -2.60; O 3.19 0.38 -0.26; Hf 2.80 -1.50 -0.97; Hf 1.21 3.21 -0.15; Hf -3.15 -1.20 -1.05; Hf -0.80 -3.44 -0.16; Hf 1.77 0.98 -2.93; O -1.82 1.34 2.76"}, "cell 2": {"from_its_crystal_eV": 1.03, "charge_correction_in_that_eV": 0.33, "film's_bonds_changed": {"broken": {"Hf–O": 21}, "made": {"Hf–O": 26}}, "neighbours_Å": "O 2.12, O 2.14, O 2.25, O 2.38, O 2.56", "guest's_Bader_charge_e": 1.31, "cell's_moment_μB": 0, "atoms_within_3.6_Å_of_the_guest_xyz": "O -1.25 -1.69 -0.24; O -0.48 1.09 1.77; O 1.51 1.01 -1.32; O 1.52 -1.65 -0.79; O -1.21 1.02 -2.01; O 2.15 -0.13 1.84; Hf 1.97 -0.60 -2.50; O -0.49 -1.72 2.72; O 0.59 3.20 -0.33; Hf 3.10 -1.23 0.41; Hf 0.17 2.61 -2.20; O 0.29 -1.66 -2.99; Hf -3.11 -1.26 -0.84; Hf 0.63 -0.24 3.41; O -3.40 0.11 0.87; Hf -0.46 -3.14 -1.52; Hf 0.11 3.16 1.66"}, "cell 3": {"from_its_crystal_eV": 0.42, "charge_correction_in_that_eV": 0.34, "film's_bonds_changed": "none", "neighbours_Å": "O 2.15, O 2.18, O 2.31, O 2.37", "guest's_Bader_charge_e": 1.31, "cell's_moment_μB": 0, "lowest_empty_level": {"over_the_film's_valence_edge_eV": 3.36, "share_on_the_guest": 0.35}, "atoms_within_3.6_Å_of_the_guest_xyz": "O 0.78 -1.82 0.85; O 0.67 1.01 -1.81; O -1.84 -0.30 -1.36; O -1.67 -0.73 1.52; O 1.14 1.04 2.80; O 0.45 3.12 0.77; O 2.53 2.06 -0.11; Hf 0.94 2.88 -1.24; O -1.37 1.64 2.56; O -1.83 -2.74 -0.72; Hf 0.00 -1.82 2.88; Hf -3.10 -1.42 0.22; Hf -1.24 -1.87 -2.61; Hf -2.73 1.65 -1.38; O 2.67 -2.05 -1.03; O -1.14 2.96 -1.67"}, "cell 4": {"from_its_crystal_eV": -0.63, "charge_correction_in_that_eV": 0.18, "film's_bonds_changed": {"broken": {"Hf–O": 17}, "made": {"Hf–O": 20}}, "neighbours_Å": "O 2.17, O 2.19, O 2.20, O 2.24", "guest's_Bader_charge_e": 1.34, "cell's_moment_μB": 0, "atoms_within_3.6_Å_of_the_guest_xyz": "O 2.15 -0.21 -0.17; O -0.62 -2.07 -0.38; O -0.73 0.70 -1.95; O -1.08 1.73 0.93; O 1.70 2.26 1.10; O -0.56 -2.03 2.38; O 0.00 -1.54 -3.05; Hf -2.16 2.03 -1.69; O 1.89 2.17 -1.94; Hf -1.91 -2.79 1.01; Hf 3.14 1.69 -0.23; Hf 0.06 3.51 0.72; Hf 2.93 -1.55 -1.38"}}}}, "doubts": ["Some of these results are doubtful; see the notes after them."], "notes_on_the_results": {"doubts": ["At charge 0 in cell 2, in r²SCAN, r²SCAN+rVV10, PBEsol and HSE06, an electron lies in the film, away from the guest.", "At charge 0 in cell 2, the film ends 1.03 eV lower in r²SCAN once the guest is taken out again, and that gain isn't counted.", "At charge +1 in cell 2, in r²SCAN, r²SCAN+rVV10, PBEsol and HSE06, an electron lies in the film, away from the guest.", "At charge +1 in cell 2, in DD-PBE0, much of the spin lies in the film, away from the guest.", "At charge +1 in cell 2, the film is close to its structure at another charge, which ends 1.03 eV lower in r²SCAN once the guest is taken out, and that gain isn't counted here either.", "At charge +2 in cell 2, the film is close to its structure at another charge, which ends 1.03 eV lower in r²SCAN once the guest is taken out, and that gain isn't counted here either."]}, "run_times": ["the guest's starting places, by geometry alone, 4 runs: 5 to 8 s each on 4 vCPUs (AMD EPYC 9755).", "relaxations with a learned potential, and not DFT, 24 runs (109 atoms): 5 to 20 s each on one shared H100.", "relaxations at each charge, in r²SCAN at the searches' cutoff, in our DFT code, 4 runs (109 atoms): 54 to 81 s each on one H100.", "relaxations at each charge, in r²SCAN at the searches' cutoff, in our DFT code, 12 runs (109 atoms): 285 to 936 s each on 4 vCPUs (AMD EPYC 9755, AMD EPYC 9845).", "single points in r²SCAN, then r²SCAN+rVV10, then PBEsol, with the search for lower states, in our DFT code, 16 runs (108 to 109 atoms): 116 to 470 s each on 8 vCPUs (AMD EPYC, AMD EPYC 9755).", "single points in HSE06, then DD-PBE0, with the search for lower states, in our DFT code, 4 runs (108 atoms): 16 to 25 s each on one H200.", "relaxations of the film with the guest taken out, in r²SCAN at the searches' cutoff, in our DFT code, 7 runs (108 atoms): 207 to 699 s each on 4 vCPUs (AMD EPYC 9755).", "single points in r²SCAN, with the search for lower states, in our DFT code, 6 runs (108 atoms): 211 to 367 s each on 8 vCPUs (AMD EPYC 9755).", "single points in HSE06, then DD-PBE0, with the search for lower states, in our DFT code, 12 runs (109 atoms): 19 to 35 s each on one H100.", "the free atom in r²SCAN, in our DFT code (1 atoms): 21 s on 8 vCPUs (AMD EPYC).", "the free atom in r²SCAN+rVV10, in our DFT code (1 atoms): 33 s on 8 vCPUs (AMD EPYC).", "the free atom in PBEsol, in our DFT code (1 atoms): 8 s on 8 vCPUs (AMD EPYC).", "the free atom in HSE06, in our DFT code (1 atoms): 29 s on 8 vCPUs (AMD EPYC).", "the free atom in DD-PBE0, in our DFT code (1 atoms): 43 s on 8 vCPUs (AMD EPYC 9755).", "the guest's own crystal, relaxed in r²SCAN, in our DFT code (2 atoms): 21 s on 8 vCPUs (AMD EPYC).", "the guest's own crystal, relaxed in r²SCAN+rVV10, in our DFT code (2 atoms): 26 s on 8 vCPUs (AMD EPYC).", "the guest's own crystal, relaxed in PBEsol, in our DFT code (2 atoms): 16 s on 8 vCPUs (AMD EPYC)."]}